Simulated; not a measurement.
{"formula": "CdP2O6", "space_group": "C2/c", "property": "lattice thermal conductivity", "of": {"temperature_K": 600}, "method": {"name": "the phonons' Boltzmann equation with three-phonon, four-phonon and isotope scattering, and wave-like tunnelling between branches, on forces from r²SCAN", "program": "The DFT code, phono3py 4.13 and FourPhonon 1.3, with our own scripts for the force constants", "known_error": "In our tests near 300 K, some in PBEsol, crystals that were too anharmonic for this method or had imaginary modes came out at 0.3 to 4 times the measured value."}, "notes": ["An element's sites are numbered in the order in which the structure lists them.", "Wavevectors q are in the reciprocal axes of the conventional cell.", "The remaining notes are on the crystal's structure and ground state.", "A real form can lie above another if it is made at high pressure or temperature. DFT can also misrank two forms, as r²SCAN puts rutile above anatase, and hcp Co above bcc.", "The gap in r²SCAN is typically 20 to 30% too narrow, by our tests."], "caution": "Some of these results are doubtful; see the notes after them.", "structure": {"cell": {"a": 12.498, "b": 8.648, "c": 10.473, "beta": 119.87}, "sites": [["Cd", "4c", 0.25, 0.25, 0], ["Cd", "4e", 0, 0.5356, 0.25], ["P", "8f", 0.0074, 0.2304, 0.4778], ["P", "8f", 0.1892, 0, 0.6899], ["O", "8f", 0.0415, 0.2584, 0.9184], ["O", "8f", 0.0489, 0.3633, 0.4257], ["O", "8f", 0.0931, 0.1361, 0.163], ["O", "8f", 0.1175, 0.1077, 0.5483], ["O", "8f", 0.2064, 0.4308, 0.8239], ["O", "8f", 0.219, 0.079, 0.8277]], "relaxed_in": "r²SCAN", "starting_structure": "a measured one from the Crystallography Open Database"}, "values": {"conductivity_W_per_m_K": null}, "ground_state": {"method": "r²SCAN", "program": "dft", "energy_above_hull_meV_per_atom": 7, "magnetic_order": "none"}, "notes_on_the_results": {"notes": ["The conductivity isn't settled, since the calculation gives its phonons a mean width of 14.2% of their frequencies, which is too wide for the method, whose limit is 8%. That width may be the method's error, since the crystal has stiff bonds, with phonons up to 1363 cm⁻¹, and where such bonds swing, as in a molecular ion, this method can overstate four-phonon scattering. Without four-phonon scattering, whose calculated rates are unsure once they are so high, the mean width would be 5.0%. The fitted force constants give no imaginary phonon.", "The solution itself came to 0.89 W/(m K), as a mean over directions. That and the figures below may be far off, and count as no values. In our tests, crystals that were too anharmonic mostly came out at 0.4 to 0.9 times their measured conductivities, but CuI at 4 times. The force constants were fitted to the forces in 70 randomly displaced supercells, with Born charges found by perturbation theory with r²SCAN.", "By direction, the solution came to 0.78 W/(m K) along a, 0.94 along b and 0.82 along c, and its principal values are 0.74, 0.94 and 0.97. The lowest lies 25° from a.", "The heat capacity is 2.59 MJ/(m³ K). In displacements as large as classical thermal motion's, the cubic forces are 18% of the harmonic ones. The strongest bonds set that figure, which says little of a loosely held atom. Over all the modes, most of which carry little heat, the phonons' widths are on average 14.2% of their frequencies, and would be 5.0% without four-phonon scattering. Four-phonon collisions make 41% of the scattering of those that carry the heat.", "Half of the heat is carried by phonons below 40 cm⁻¹, and nine tenths below 534, in a spectrum that reaches 1363 and whose widest gap runs from 790 to 898. Half is carried by free paths of over 2.8 nm, in modes that hold 0.54% of the heat capacity. Half is carried by phonons that are faster than 2.2 km/s, and half by those that live longer than 1.3 ps. These medians follow whichever modes still carry the heat, so more scattering can raise them.", "By frequency, in steps of 200 cm⁻¹ from zero, the shares of the heat are 81, 5, 6, 2, 0 and 4%, with 2% above 1200. By branch, counted from the lowest at each wavevector, the first 6 carry 25, 29, 10, 1, 1 and 0%, and the other 102 together 34%.", "These are the 8 modes with the largest shares of the heat on this mesh of 150 wavevectors, each with its number of equivalent wavevectors, its frequency, speed and lifetime, and their joint share: branch 1 at q = (0, 0, 1/5), ×2, 19 cm⁻¹, 3.3 km/s, 10 ps, 8.8%; branch 2 at q = (0, 1/5, 1/5), ×4, 26 cm⁻¹, 2.7 km/s, 4.9 ps, 5.3%; branch 2 at q = (0, 1/5, 0), ×2, 28 cm⁻¹, 3.5 km/s, 3.4 ps, 3.6%; branch 2 at q = (0, 0, 1/5), ×2, 28 cm⁻¹, 3.6 km/s, 3.1 ps, 3.2%; branch 2 at q = (1/3, 1/5, −1/5), ×4, 36 cm⁻¹, 3.0 km/s, 2.0 ps, 2.9%; branch 3 at q = (0, 1/5, 0), ×2, 37 cm⁻¹, 4.5 km/s, 1.6 ps, 2.8%; branch 2 at q = (1/3, 1/5, −2/5), ×4, 34 cm⁻¹, 2.9 km/s, 2.3 ps, 2.6%; branch 2 at q = (0, 2/5, 1/5), ×4, 41 cm⁻¹, 2.9 km/s, 2.2 ps, 2.3%. The modes nearest Γ also stand for the longer waves that the mesh misses, so their shares, and those of the lowest frequencies, depend on the mesh. The four-phonon rates are sampled at random, so the lifetime and share of a mode that is scattered mostly that way can be far off.", "It would be 32% higher without four-phonon scattering, the same with one isotope of each element, and the same by relaxation times. Tunnelling between modes gives 75% of it, or 0.66 W/(m K), which is left out of the shares of the heat above. Our own correction for the longest sound waves, which phono3py's mesh samples poorly, gives 4% of the conductivity. In grains of 100 nm, whose walls scatter every phonon, it is 0.87 W/(m K), or 98% as much. That includes 0.66 W/(m K) of tunnelling, which was calculated again with the walls' scattering added to the modes' widths. Of the heat in those grains, tunnelling aside, half is carried below 41 cm⁻¹ and nine tenths below 540, and the lowest three branches carry 62%. With tunnelling, the conductivity within such a grain is 0.77 W/(m K) along a, 0.93 along b and 0.81 along c. Tunnelling isn't calculated again for the mean values without four-phonon scattering and with one isotope of each element, but is held at 0.66 W/(m K).", "By the fitted force constants, the lowest optical mode at Γ is 55 cm⁻¹, with 50% of its kinetic energy on Cd (44% on Cd1), 32% on O and 19% on P (12% on P2); and the lowest mode of the waves that double the cell, at q = (1/2, 1/2, 1/2), is 35 cm⁻¹, with 51% of its kinetic energy on Cd (37% on Cd1 and 14% on Cd2), 33% on O and 16% on P. Under 40 cm⁻¹ the fit can be off by tens of cm⁻¹, and can hide a weak instability. A mode can be low because its atoms are heavy, so these shares needn't show which atom is held most loosely.", "At 600 K its phonons are strongly damped. Heat then also shifts their frequencies, which is left out, and can change the value by a third or more. The widths and the four-phonon share may be too high, and the conductivity too low, since the crystal has stiff bonds, with phonons up to 1363 cm⁻¹, and where such bonds swing, as in a molecular ion, this method can overstate four-phonon scattering.", "A separate calculation of its harmonic spectrum, by frozen waves, found no imaginary mode at its own wavevectors.", "The remaining notes are on the crystal's structure and ground state.", "The crystal lies 7 meV per atom above another structure of this formula, one from the Materials Project in space group Pbca."]}, "run_times": {"this_property": ["Drawing of randomly displaced supercells: 6 s on 4 vCPUs (AMD EPYC).", "r²SCAN single point, 74 runs: from 6 s (144 atoms, 1 k-point) to 41 s (180 atoms, 4 k-points) on 16 vCPUs (AMD EPYC), summing to 24 min.", "r²SCAN DFPT permittivity and Born charges with their ground state (36 atoms, 18 k-points, further k-points of its own for the field's response): 30 s on 16 vCPUs (AMD EPYC).", "phono3py and FourPhonon, phonon Boltzmann transport with three-phonon scattering and randomly sampled four-phonon processes, after a fit of force constants to given forces (36 atoms, 150 three-phonon q-points): 17 min on 16 vCPUs (Intel Xeon).", "Together these used 11 vCPU-hours."]}}